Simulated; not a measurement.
{"formula": "C6H12N2O5S", "space_group": "P-1", "property": "band gap under pressure", "method": {"name": "r²SCAN+rVV10, from cells of slightly less and more volume with the shape and atoms relaxed, at 0 K", "program": "dft", "known_error": "In our tests of r²SCAN on nine mostly stiff crystals without moments, the gap's dE/d ln V was on average 1.0 eV from the measured one and its dE/dP 7 meV per GPa, though a soft crystal's error per GPa can be many times that."}, "notes": ["Its molecules, chains or layers are only weakly bound to one another, so the modulus, and any slope per GPa, is rough.", "The remaining notes are on the crystal's structure and ground state.", "In a crystal of molecules, the gap in r²SCAN+rVV10 was typically 35 to 45% narrower than by G₀W₀ in our tests."], "caution": "Some of these results are doubtful; see the notes after them.", "structure": {"cell": {"a": 5.215, "b": 6.805, "c": 12.315, "alpha": 80.31, "beta": 83.02, "gamma": 86.24}, "sites": [["C", "2i", 0.056, 0.2565, 0.2662], ["C", "2i", 0.0764, 0.2736, 0.3843], ["C", "2i", 0.0788, 0.2187, 0.0453], ["C", "2i", 0.1314, 0.6801, 0.9046], ["C", "2i", 0.1435, 0.6607, 0.7939], ["C", "2i", 0.2707, 0.1367, 0.1088], ["H", "2i", 0.0924, 0.2033, 0.9586], ["H", "2i", 0.1669, 0.4135, 0.3867], ["H", "2i", 0.1487, 0.7447, 0.4659], ["H", "2i", 0.1677, 0.6849, 0.2032], ["H", "2i", 0.199, 0.1507, 0.4214], ["H", "2i", 0.284, 0.6155, 0.9538], ["H", "2i", 0.2832, 0.844, 0.562], ["H", "2i", 0.2843, 0.5922, 0.569], ["H", "2i", 0.3042, 0.5793, 0.7547], ["H", "2i", 0.3942, 0.0873, 0.2643], ["H", "2i", 0.44, 0.0518, 0.08], ["H", "2i", 0.4539, 0.703, 0.1675], ["O", "2i", 0.0147, 0.2185, 0.6522], ["O", "2i", 0.3032, 0.1641, 0.7944], ["O", "2i", 0.3024, 0.6437, 0.1489], ["O", "2i", 0.4285, 0.3764, 0.6186], ["O", "2i", 0.4192, 0.0199, 0.628], ["N", "2i", 0.1787, 0.7271, 0.5488], ["N", "2i", 0.2534, 0.1568, 0.2159], ["S", "2i", 0.2896, 0.1967, 0.6735]], "relaxed_in": "r²SCAN+rVV10", "starting_structure": "a measured one from the Crystallography Open Database"}, "values": {"gap_slope_with_pressure_meV_per_GPa": 10.0, "gap_slope_with_log_volume_eV": -0.19, "least_direct_gap_slope_with_log_volume_eV": -0.19, "hydrostatic_bulk_modulus_GPa": 19.1}, "ground_state": {"method": "r²SCAN+rVV10", "program": "dft", "energy_above_hull_meV_per_atom": 134, "band_gap_eV": 3.24, "magnetic_order": "none"}, "notes_on_the_results": {"notes": ["With 2% less and more volume (steps of 0.02 in ln V), and the shape and atoms relaxed, the pressure changes by +0.42 and −0.34 GPa, which is a bulk modulus of 19.1 GPa. Each 1% of volume changes a by 0.59%, b by 0.26% and c by 0.06%, and the angles too.", "The r²SCAN+rVV10 gap changes by +3 meV when squeezed and by −4 meV when stretched, so dE/d ln V is −0.19 eV and dE/dP is 10.0 meV per GPa.", "The gap stays direct, so the least direct gap has nearly the same slope.", "A slope of under 1 eV in the volume is within the method's error, so even its sign is unsure."]}, "run_times": {"this_property": ["r²SCAN+rVV10 relaxation in a fixed cell, 11 runs (52 atoms, 105 k-points): from 35 s (1 step) to 2.5 min (10 steps) on 16 vCPUs (Intel Xeon), summing to 16 min.", "r²SCAN+rVV10 single point with band energies, 3 runs (52 atoms, 24 k-points, bands at 45 k-points): 13 to 21 s each on 16 vCPUs (Intel Xeon), summing to 51 s.", "Together these used 4.6 vCPU-hours."]}}